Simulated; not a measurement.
{"formula": "PdGe12Si16P3", "space_group": "P1", "property": "orbital make-up of the electronic states", "method": {"name": "r²SCAN, with Löwdin's projections of the states", "program": "our DFT code", "known_error": "In our tests on 61 crystals, our DFT code and VASP agreed within 0.05 eV on a centre and 1 point on a share nine times in ten, but another choice of orbitals often changes a share by 10 to 60% of itself, and typically moves a centre by 0.1 eV, or by 0.3 for an early metal's d and 0.7 for a metal's p."}, "notes": ["Our DFT code projects the states on free atoms' orbitals, made orthogonal by Löwdin's method, and our own script averages over energy, so counts and shares are approximate.", "A shell's centre is the mean energy of the middle 80% of its filled states, over all its element's atoms, and its marks are the means around their 10% and 90% points. Its count includes its share of the bonds, so a formally empty shell has one too.", "Energies are from the Fermi level, and states are counted down to −12 eV, or −17 for Ge 4s, Ge 4p, Si 3p and P 3p. A shell may have gaps between its marks, so its centre is a mean and needn't be a level. Weight in a distant band can pull a mark far out, and the centre too.", "Densities of states are of both spins, and are converged to about 5%, except beside narrow peaks and in dips. Those at the Fermi level are averaged over about 0.1 eV, so beside a steep edge they take in its tail.", "The rest of the states lies in shells that aren't named, such as most elements' outer s, or in no orbital, as between the atoms. Most metals' empty p shells aren't projected on, so their neighbours' counts and shares take in part of that weight."], "caution": "The crystal's structure or ground state is in some doubt; see the notes after the results.", "values": {"filled_shells": {"Pd 4d": {"electrons_per_atom": 9.2, "centre_eV": -3.8, "lower_mark_eV": -5.6, "upper_mark_eV": -1.7}, "Ge 4s": {"electrons_per_atom": 1.3, "centre_eV": -9.87, "lower_mark_eV": -12.6, "upper_mark_eV": -5.3}, "Ge 4p": {"electrons_per_atom": 2.7, "centre_eV": -4.37, "lower_mark_eV": -9.6, "upper_mark_eV": -1.9}, "Si 3p": {"electrons_per_atom": 2.7, "centre_eV": -4.55, "lower_mark_eV": -9.7, "upper_mark_eV": -2.0}, "P 3p": {"electrons_per_atom": 3.5, "centre_eV": -5.16, "lower_mark_eV": -9.4, "upper_mark_eV": -1.9}}, "states_at_the_fermi_level_per_eV_per_atom": 0.12, "mean_states_per_eV_per_atom_in_ranges_from_the_fermi_level": {"−1.5 to 0 eV": 0.12, "−0.3 to 0 eV": 0.13, "0 to 0.3 eV": 0.18, "0 to 1.5 eV": 0.34}, "shares_at_the_fermi_level_percent": {"Si 3p": 37, "Ge 4p": 23, "Pd 4d": 10, "Ge 4s": 8, "P 3p": 4, "the rest": 18}, "states_at_the_fermi_level_per_eV_per_atom_of_its_element": {"Pd 4d": 0.41, "Ge 4s": 0.028, "Ge 4p": 0.076, "Si 3p": 0.091, "P 3p": 0.053}}, "structure": {"cell": {"a": 6.756, "b": 10.237, "c": 10.321, "alpha": 81.17, "beta": 71.14, "gamma": 83.39}, "sites": [["Pd", "1a", -0.0039, 0.0034, -0.0024], ["Ge", "1a", 0.0154, 0.5137, 0.5043], ["Ge", "1a", 0.0213, 0.3914, 0.8912], ["Ge", "1a", 0.0252, 0.1283, 0.6362], ["Ge", "1a", 0.1322, 0.1986, 0.031], ["Ge", "1a", 0.1407, 0.0884, 0.3955], ["Ge", "1a", 0.1439, 0.3397, 0.6541], ["Ge", "1a", 0.5094, 0.7021, 0.4438], ["Ge", "1a", 0.5099, 0.199, 0.959], ["Ge", "1a", 0.5192, 0.5778, 0.8224], ["Ge", "1a", 0.638, 0.1462, 0.7189], ["Ge", "1a", 0.6455, 0.2771, 0.3357], ["Ge", "1a", 0.6454, 0.6548, 0.2041], ["Si", "1a", 0.0191, 0.7681, 0.7538], ["Si", "1a", 0.0185, 0.8842, 0.3744], ["Si", "1a", 0.0244, 0.2665, 0.2532], ["Si", "1a", 0.0226, 0.6442, 0.1298], ["Si", "1a", 0.132, 0.7189, 0.5249], ["Si", "1a", 0.133, 0.8498, 0.1422], ["Si", "1a", 0.1419, 0.6, 0.8991], ["Si", "1a", 0.1402, 0.4686, 0.2695], ["Si", "1a", 0.4982, 0.8323, 0.0729], ["Si", "1a", 0.5079, 0.9476, 0.6889], ["Si", "1a", 0.5104, 0.4504, 0.1933], ["Si", "1a", 0.5186, 0.3238, 0.5745], ["Si", "1a", 0.6403, 0.5283, 0.5862], ["Si", "1a", 0.6443, 0.7876, 0.8363], ["Si", "1a", 0.6473, 0.4026, 0.9651], ["Si", "1a", 0.6452, 0.9058, 0.4547], ["P", "1a", 0.149, 0.9566, 0.7739], ["P", "1a", 0.516, 0.07, 0.3137], ["P", "1a", 0.6415, 0.0196, 0.0914]], "relaxed_in": "r²SCAN", "starting_structure": "a calculated one from the Open Quantum Materials Database"}, "ground_state": {"method": "r²SCAN", "program": "our DFT code", "energy_above_hull_meV_per_atom": 82, "magnetic_order": "ferromagnetic", "kind_of_order_is_decided_in_this_method": false}, "notes_on_the_results": {"notes": ["Within 1.5 eV of the Fermi level the density of states, per eV and atom and averaged over about 0.1 eV, is highest (0.57) at the upper end of that range. Within 1.5 eV of the Fermi level it is lowest (0.048) at −1.00 eV.", "The remaining notes are on the crystal's structure and ground state.", "The magnetic order is undecided, since no order with opposed spins was tried. DFT often gives a metal weak moments that the real one lacks, so this one's may not be real."]}, "run_times": {"this_property": ["Our DFT code, r²SCAN single point with density of states (32 atoms, 96 k-points, 539-point k-mesh for the density of states, spin-polarised): 13 min on 16 vCPUs (AMD EPYC)."]}}